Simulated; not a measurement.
{"formula": "La2CoGeN", "space_group": "P2_1/m", "property": "magnetic moments under pressure", "method": {"name": "r²SCAN, from cells of slightly less and more volume with the shape and atoms relaxed, at 0 K", "program": "dft", "known_error": "In our tests of r²SCAN on three strongly magnetic metals, the net moment's fall with pressure was within 12% of the measured one in two of them, but three times too small in YFe₂, and in 29 crystals whose d ln m/d ln V was 1 or more, another meta-GGA found no magnetic order in half, and typically differed by a factor of two in the rest."}, "notes": ["The remaining notes are on the crystal's structure and ground state.", "r²SCAN can give a metal moments that are too large, or that the real one lacks, and can choose the wrong order.", "r²SCAN puts the magnetic metals Cr, Fe and Co too low in energy beside many of their compounds, so this crystal's energy above the hull may be too high."], "structure": {"cell": {"a": 6.504, "b": 3.995, "c": 8.535, "beta": 108.97}, "sites": [["La", "2e", 0.2151, 0.25, 0.3886], ["La", "2e", 0.2197, 0.25, 0.9637], ["Co", "2e", 0.5313, 0.25, 0.7521], ["Ge", "2e", 0.6789, 0.25, 0.3019], ["N", "2e", 0.8292, 0.25, 0.8323]], "relaxed_in": "r²SCAN", "starting_structure": "a calculated one from the Alexandria database"}, "values": {"log_moment_slope_with_log_volume": 2.25, "hydrostatic_bulk_modulus_GPa": 79.7}, "ground_state": {"method": "r²SCAN", "program": "dft", "energy_above_hull_meV_per_atom": 90, "magnetic_order": "ferromagnetic"}, "notes_on_the_results": {"notes": ["With 2% less and more volume (steps of 0.02 in ln V), and the shape and atoms relaxed, in the same magnetic order, the pressure changes by +1.66 and −1.53 GPa, which is a bulk modulus of 79.7 GPa. Each 1% of volume changes a by 0.40%, b by 0.28% and c by 0.32%, and the angles too.", "The integral of the spin density's size, which is 0.41 μB per atom, changes by −5.05% when squeezed and by +3.96% when stretched, so d ln m/d ln V is 2.25. The net moment changes by −0.055 and +0.036 μB per formula unit."]}, "run_times": {"this_property": ["r²SCAN relaxation in a fixed cell, 7 runs (10 atoms, 420 k-points, spin-polarised): from 82 s (2 steps) to 2.7 min (5 steps) on 16 vCPUs, summing to 13 min."]}}